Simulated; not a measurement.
{"what": "the N 1s, Al 2p and Ga 2p XPS lines at a defect", "defect": "interstitial H", "place": "0.1 Å into the Al₀.₂₅Ga₀.₇₅N from interface 2, the N face, (000-1), of GaN against Al₀.₂₅Ga₀.₇₅N", "stack": "Al₀.₂₅Ga₀.₇₅N on GaN(0001)", "series": ["XPS lines: interstitial H in a stack of Al₀.₂₅Ga₀.₇₅N on GaN(0001), by its depth at interface 2, the N face, (000-1), of GaN against Al₀.₂₅Ga₀.₇₅N"], "model": "The clean cell has 320 atoms and is 12.7 × 11.0 Å in the plane. It repeats 13 Å of GaN and 13 Å of Al₀.₂₅Ga₀.₇₅N, with no vacuum. The cell is a coherent (0001) superlattice of 13 Å of GaN and 13 Å of Al₀.₂₅Ga₀.₇₅N, with GaN's r²SCAN lattice constant in the plane (a = 3.184 Å). The Al₀.₂₅Ga₀.₇₅N is stretched by 0.7%. An alloy is ordered, so that each site's four neighbours have their sublattice's mean composition, and its band edges differ somewhat from a random one's. The stack has no carriers to screen its interfaces' polarisation charges, so each layer has a field, and there is no electron gas. It was built from the ideal lattices, and r²SCAN relaxed its atoms and its period.", "method": "XPS binding energies by ΔSCF in VASP 6.6.1, with plane waves to 420 eV and PAW potentials, in the screened hybrid HSE06, the meta-GGA r²SCAN and the GGA PBEsol, each self-consistent. A binding energy is the total energy with one core electron taken from one atom, less the ground state's, with the atoms held. The valence electrons relax about the hole. The hole is spherical and has no spin, and the other core electrons are frozen, so there are no multiplets, spin–orbit splittings, satellites or widths. The structures were relaxed beforehand in our DFT code's HSE06. The runs have the one k-point (¼, ¼, ¼). The electron leaves the cell, and the hole's periodic images are removed by this study's own solution of Komsa and Pasquarello's model, with the layers' calculated optical permittivities. That leaves a lone hole at its nearest interface, with the thick layer on each side going on for ever, and with any layer of under 8.5 Å between them as it is. No layer has free carriers. The defect has the lowest form that a search found near its site, from starts that were built by rule or proposed by learned potentials. It's named as it was built, and its bonds show what it became. Only a few of the added and near atoms have a hole. Most near ones were picked for a bond to an added atom or for the largest change of their potential in our DFT code, so they aren't typical. Each charge has the spin that a search for lower electronic states found in our DFT code, and keeps it with the hole. Of the charges that stayed at the defect, those given are up to three that HSE06 has lowest as the Fermi level crosses the gap of GaN, with the one at its top, and the neutral one of a bare O vacancy. None under −4 was tried, and those over +4 only for some impurities and added protons. The defect's own images are removed by that model too, with static permittivities, and its cell is lined up with the clean stack at the far atoms. The PAW files are Al_GW, Ga_d, H and N. VASP's warning from BRMIX comes once, as a charged cell's run starts from neutral atoms' densities, and is harmless there. Where mixing didn't settle, a run went on by direct minimisation, and any error from FEXCP is that first try's.", "known_errors": "Against measurements, this study's HSE06 values (r²SCAN's at metals) were off on average by 0.32 eV (28.4%) in 55 shifts of atoms at interfaces or defects (with the right sign in 50 of the 51 of 0.3 eV or more), 0.33 eV (12.1%) in 16 shifts between layers (with the right sign in 16 of the 16 of 0.3 eV or more) and 0.42 eV (42% of a typical shift of 1 eV) in 38 lines counted from another element's or from a metal's Fermi level. Our marks are 25% with nine right signs in ten for each of the first two groups, and 0.5 eV for the third. By those, the first misses. Without GeO₂'s values, whose miss led us to change Ge's PAW file, the first group was 0.29 eV (26.6%) off, and the first misses. 49 more measured values have no calculated one. A measured peak's assignment to a bonding is itself often inferred, and some were measured on another shell, as Ga's and Ge's 3d. Of the shifts in the first two groups, Ga's 6 were 0.39 eV (55%) off, too small. As a test of the frozen core, HSE06's shifts between gas molecules were set against all-electron ΔSCF in PySCF: N 1s was, on average over 5 shifts, 0.07 eV (2%) off; Al 2p was, on average over 2 shifts, 0.15 eV (12%) off; Ga 2p was, on average over 2 shifts, 0.08 eV (5%) too large. In r²SCAN, a cell of twice the area moved six shifts in three clean stacks by up to 0.04 eV (4% of a shift of 1 eV), and a 4 × 4 mesh of k-points by up to 0.01. A shift between two layers includes this model's interface dipole. Its error can only be judged from the band offsets, which have the functional's own error too. Over this study's defects the size checks average 0.02, 0.03 and 0.07 eV at charges 0, ±1 and ±2 (about 9, 3 and 6% of the initial-state changes), though far-reaching forms have none. At ±3 and ±4, where few have one, the correction for the defect's images averages 0.4 eV (25%). No higher charge has one, so those are the least sure. ", "conventions": "A shift is positive where the binding energy is higher, and counts from a layer's mean line in the clean stack: N 1s and Ga 2p from that of the GaN and Al 2p from that of the Al₀.₂₅Ga₀.₇₅N. A mean line is that of the layer's regular inner atoms, with their mean initial state and the mean screening of up to three of them. A shift's initial-state part is that of the core's Kohn–Sham level in the ground state, and its final-state part is the rest, which comes from how the hole is screened. Each binding energy is calculated as a difference from the same line in a gas, and put on an absolute scale by the measured N 1s at 405.56 eV in NH₃ (as given in Huang, J. Chem. Theory Comput., 20, 7990, 2024) and Al 2p at 79.33 eV in Al(C₅H₇O₂)₃ (as given in Schaaf, Lawrence Berkeley Laboratory preprint LBL-4176, 1975, on an old scale that is probably about 0.2 eV low). A shift uses no measured value. The valence edge of GaN is its bulk's, at the layer's middle in the clean stack, in each functional's own bands, and a crystal's includes spin–orbit coupling. Its distance from this cell's last filled level is our DFT code's, with r²SCAN's for PBEsol. A measurement from the Fermi level is higher by that level's height over the edge. An IAO charge is an atom's charge in our DFT code's intrinsic atomic orbitals, in HSE06, without the hole. Atoms keep their numbers in the clean stack. A depth counts from the plane that divides two layers, which an interface's own atoms can lie on either side of. Interface 1 is the Ga face, (0001), of GaN under Al₀.₂₅Ga₀.₇₅N. Interface 2 is the N face, (000-1), of GaN against Al₀.₂₅Ga₀.₇₅N. Added atoms follow the last. A change is an atom's binding energy with the defect, less its own in the clean stack. Places in Å count from the defect's centre, with z across the layers. A size check is what a cell of twice the area, relaxed again, would add to a line's initial-state part, going by the potential at that atom in our DFT code's HSE06. The values don't include it.", "mean_lines_of_the_clean_stack": [{"line": "Ga 2p", "layer": "GaN", "inner_atoms": 48, "of_which_a_hole_counts_in_the_mean": 1, "shift_eV": "the zero", "Ga 2p binding energy from the valence edge of GaN, less that of gaseous GaCl₃ from the vacuum, eV": {"HSE06": -11.14, "r²SCAN": -10.56, "PBEsol": -10.24}, "standard_deviation_of_their_initial_state_shifts_in_PBEsol_eV": 0.02, "slope_of_the_layer's_initial_state_shifts_along_z_in_PBEsol_eV_per_nm": 0.08, "part of the line that is screening by the other layers, in the continuum model, eV": 0.0}, {"line": "N 1s", "layer": "GaN", "inner_atoms": 48, "of_which_a_hole_counts_in_the_mean": 1, "shift_eV": "the zero", "N 1s binding energy from the valence edge of GaN, eV": {"HSE06": 395.25, "r²SCAN": 395.71, "PBEsol": 396.17}, "standard_deviation_of_their_initial_state_shifts_in_PBEsol_eV": 0.02, "slope_of_the_layer's_initial_state_shifts_along_z_in_PBEsol_eV_per_nm": 0.08, "part of the line that is screening by the other layers, in the continuum model, eV": 0.0}, {"line": "Al 2p", "layer": "Al₀.₂₅Ga₀.₇₅N", "inner_atoms": 12, "of_which_a_hole_counts_in_the_mean": 1, "shift_eV": "the zero", "Al 2p binding energy from the valence edge of GaN, eV": {"HSE06": 71.57, "r²SCAN": 72.12, "PBEsol": 72.41}, "standard_deviation_of_their_initial_state_shifts_in_PBEsol_eV": 0.02, "slope_of_the_layer's_initial_state_shifts_along_z_in_PBEsol_eV_per_nm": -0.09, "part of the line that is screening by the other layers, in the continuum model, eV": 0.0}, {"line": "Ga 2p", "layer": "Al₀.₂₅Ga₀.₇₅N", "inner_atoms": 36, "of_which_a_hole_counts_in_the_mean": 1, "shift_eV": {"HSE06": 0.1, "r²SCAN": 0.1, "PBEsol": 0.1}, "Ga 2p binding energy from the valence edge of GaN, less that of gaseous GaCl₃ from the vacuum, eV": {"HSE06": -11.04, "r²SCAN": -10.46, "PBEsol": -10.14}, "standard_deviation_of_their_initial_state_shifts_in_PBEsol_eV": 0.02, "slope_of_the_layer's_initial_state_shifts_along_z_in_PBEsol_eV_per_nm": -0.09, "part of the line that is screening by the other layers, in the continuum model, eV": 0.0}, {"line": "N 1s", "layer": "Al₀.₂₅Ga₀.₇₅N", "inner_atoms": 48, "of_which_a_hole_counts_in_the_mean": 1, "shift_eV": {"HSE06": -0.06, "r²SCAN": -0.05, "PBEsol": -0.06}, "N 1s binding energy from the valence edge of GaN, eV": {"HSE06": 395.19, "r²SCAN": 395.66, "PBEsol": 396.1}, "standard_deviation_of_their_initial_state_shifts_in_PBEsol_eV": 0.03, "slope_of_the_layer's_initial_state_shifts_along_z_in_PBEsol_eV_per_nm": -0.09, "part of the line that is screening by the other layers, in the continuum model, eV": 0.0}], "the_same_atoms_in_the_clean_stack": [{"atom": "N294", "place": "1.6 Å into the Al₀.₂₅Ga₀.₇₅N from interface 2", "bonds_angstrom": {"Al306": 1.899, "Ga314": 1.955, "Ga320": 1.956, "Ga278": 1.957}, "iao_charge": -0.91, "N 1s shift, eV": {"HSE06": -0.09, "r²SCAN": -0.08, "PBEsol": -0.1}, "parts_of_PBEsol's_shift_eV": {"initial_state": -0.23, "final_state": 0.13}}, {"atom": "Al306", "place": "1.0 Å into the Al₀.₂₅Ga₀.₇₅N from interface 2", "bonds_angstrom": {"N294": 1.899, "N302": 1.9, "N298": 1.9, "N2": 1.9}, "iao_charge": 1.08, "Al 2p shift, eV": {"HSE06": -0.02, "r²SCAN": -0.02, "PBEsol": -0.02}, "parts_of_PBEsol's_shift_eV": {"initial_state": -0.02, "final_state": 0.0}}, {"atom": "Ga278", "place": "3.5 Å into the Al₀.₂₅Ga₀.₇₅N from interface 2", "bonds_angstrom": {"N258": 1.949, "N266": 1.956, "N272": 1.957, "N294": 1.957}, "iao_charge": 0.85, "Ga 2p shift, eV": {"HSE06": 0.07, "r²SCAN": 0.08, "PBEsol": 0.07}, "parts_of_PBEsol's_shift_eV": {"initial_state": 0.03, "final_state": 0.04}}], "with_the_defect": [{"charge": "+1", "net_spin_moment_mu_B": 0, "Fermi levels at which our DFT code's HSE06 has it lowest of the charges that stayed at the defect, in eV over the valence edge of GaN where that layer comes nearest, in a gap of 3.21 eV": [0.0, 2.75], "place": "2.3 Å into the Al₀.₂₅Ga₀.₇₅N from interface 2", "new_bonds_angstrom": {"N230–Ga278": 2.33, "Ga278–H321": 1.94, "N294–H321": 1.01}, "broken_bonds_angstrom": {"Ga278–N294": 2.94}, "atoms_with_a_hole": [{"atom": "N294", "which": "bonded to the added H", "place": "1.3 Å into the Al₀.₂₅Ga₀.₇₅N from interface 2", "bonds_angstrom": {"H321": 1.006, "Al306": 1.911, "Ga314": 1.968, "Ga320": 1.968}, "iao_charge": -0.84, "N 1s shift, eV": {"HSE06": 1.21, "r²SCAN": 1.21, "PBEsol": 1.03}, "parts_of_PBEsol's_shift_eV": {"initial_state": 0.51, "final_state": 0.52}, "change_eV": {"HSE06": 1.31, "r²SCAN": 1.3, "PBEsol": 1.13}, "parts_of_PBEsol's_change_eV": {"initial_state": 0.74, "final_state": 0.39}, "size_check_eV": 0.03}, {"atom": "Al306", "which": "2.3 Å from the defect's centre", "place": "0.9 Å into the Al₀.₂₅Ga₀.₇₅N from interface 2", "bonds_angstrom": {"N2": 1.871, "N302": 1.89, "N298": 1.891, "N294": 1.911}, "iao_charge": 1.1, "Al 2p shift, eV": {"HSE06": 0.36, "r²SCAN": 0.35, "PBEsol": 0.32}, "parts_of_PBEsol's_shift_eV": {"initial_state": 0.3, "final_state": 0.02}, "change_eV": {"HSE06": 0.39, "r²SCAN": 0.37, "PBEsol": 0.34}, "parts_of_PBEsol's_change_eV": {"initial_state": 0.32, "final_state": 0.02}, "size_check_eV": 0.03}, {"atom": "Ga278", "which": "bonded to the added H", "place": "4.3 Å into the Al₀.₂₅Ga₀.₇₅N from interface 2", "bonds_angstrom": {"N258": 1.889, "N266": 1.889, "N272": 1.89, "H321": 1.942, "N230": 2.328}, "iao_charge": 0.85, "Ga 2p shift, eV": {"HSE06": 1.2, "r²SCAN": 1.16, "PBEsol": 1.1}, "parts_of_PBEsol's_shift_eV": {"initial_state": 1.2, "final_state": -0.1}, "change_eV": {"HSE06": 1.13, "r²SCAN": 1.08, "PBEsol": 1.03}, "parts_of_PBEsol's_change_eV": {"initial_state": 1.17, "final_state": -0.14}, "size_check_eV": 0.03}], "near_atoms_angstrom": {"H321": [0.0, 0.0, 0.0], "N294": [-0.04, -0.02, 1.0], "Ga278": [-0.09, -0.05, -1.94], "Al306": [1.57, 0.91, 1.46], "Ga314": [-1.72, 0.91, 1.43], "Ga320": [-0.08, -1.94, 1.43], "N258": [1.54, 0.89, -1.92], "N272": [-0.05, -1.94, -1.86], "N266": [-1.71, 0.93, -1.86], "N302": [3.06, -0.02, 0.77], "N298": [1.51, 2.67, 0.77], "N292": [1.5, -2.8, 0.7], "N290": [-1.67, 2.7, 0.7], "Ga286": [3.1, -0.05, -1.19], "Ga282": [1.51, 2.71, -1.19], "N301": [-3.29, -0.02, 0.76], "N299": [-1.67, -2.84, 0.76]}, "PBEsol's initial-state changes of the near atoms' lines, with no hole, eV": {"N294 1s": 0.74, "Ga278 2p": 1.17, "Al306 2p": 0.32, "Ga314 2p": 0.36, "Ga320 2p": 0.36, "N258 1s": 0.6, "N272 1s": 0.59, "N266 1s": 0.59, "N302 1s": 0.31, "N298 1s": 0.31, "N292 1s": 0.32, "N290 1s": 0.31, "Ga286 2p": 0.34, "Ga282 2p": 0.33, "N301 1s": 0.33, "N299 1s": 0.33}}, {"charge": "−1", "net_spin_moment_mu_B": 0, "Fermi levels at which our DFT code's HSE06 has it lowest of the charges that stayed at the defect, in eV over the valence edge of GaN where that layer comes nearest, in a gap of 3.21 eV": [2.76, 3.21], "place": "0.3 Å into the Al₀.₂₅Ga₀.₇₅N from interface 2", "new_bonds_angstrom": {"Al306–H321": 1.76, "Ga310–H321": 1.85, "Ga314–H321": 1.85}, "atoms_with_a_hole": [{"atom": "N294", "which": "2.3 Å from the defect's centre", "place": "1.6 Å into the Al₀.₂₅Ga₀.₇₅N from interface 2", "bonds_angstrom": {"Ga320": 1.912, "Ga278": 1.913, "Al306": 1.928, "Ga314": 1.974}, "iao_charge": -0.92, "N 1s shift, eV": {"HSE06": -0.89, "r²SCAN": -0.85, "PBEsol": -0.83}, "parts_of_PBEsol's_shift_eV": {"initial_state": -0.93, "final_state": 0.1}, "change_eV": {"HSE06": -0.8, "r²SCAN": -0.77, "PBEsol": -0.73}, "parts_of_PBEsol's_change_eV": {"initial_state": -0.71, "final_state": -0.02}, "size_check_eV": -0.01}, {"atom": "Al306", "which": "bonded to the added H", "place": "0.9 Å into the Al₀.₂₅Ga₀.₇₅N from interface 2", "bonds_angstrom": {"H321": 1.764, "N298": 1.927, "N294": 1.928, "N2": 1.931, "N302": 2.004}, "iao_charge": 1.03, "Al 2p shift, eV": {"HSE06": -0.65, "r²SCAN": -0.63, "PBEsol": -0.63}, "parts_of_PBEsol's_shift_eV": {"initial_state": -0.53, "final_state": -0.1}, "change_eV": {"HSE06": -0.63, "r²SCAN": -0.61, "PBEsol": -0.61}, "parts_of_PBEsol's_change_eV": {"initial_state": -0.52, "final_state": -0.09}, "size_check_eV": -0.01}, {"atom": "Ga278", "which": "3.7 Å from the defect's centre", "place": "3.6 Å into the Al₀.₂₅Ga₀.₇₅N from interface 2", "bonds_angstrom": {"N294": 1.913, "N258": 1.956, "N272": 1.961, "N266": 1.964}, "iao_charge": 0.85, "Ga 2p shift, eV": {"HSE06": -0.4, "r²SCAN": -0.38, "PBEsol": -0.36}, "parts_of_PBEsol's_shift_eV": {"initial_state": -0.39, "final_state": 0.03}, "change_eV": {"HSE06": -0.47, "r²SCAN": -0.46, "PBEsol": -0.43}, "parts_of_PBEsol's_change_eV": {"initial_state": -0.42, "final_state": -0.01}, "size_check_eV": -0.01}], "near_atoms_angstrom": {"H321": [0.0, 0.0, 0.0], "Al306": [1.43, -0.83, -0.62], "Ga310": [-0.02, 1.73, -0.64], "Ga314": [-1.51, -0.85, -0.64], "N2": [1.61, -0.93, 1.3], "N10": [-1.65, -0.93, 1.33], "N6": [-0.02, 1.9, 1.33], "N298": [1.65, 0.94, -1.35], "N294": [0.01, -1.9, -1.35], "N290": [-1.68, 0.97, -1.4], "Ga22": [-0.02, -1.81, 1.9], "Ga26": [1.56, 0.92, 1.9], "Ga18": [-1.6, 0.93, 1.91], "Ga278": [-0.02, -1.84, -3.26], "Ga282": [1.58, 0.93, -3.26], "Ga317": [3.19, 1.86, -0.69], "Al274": [-1.62, 0.94, -3.26]}, "PBEsol's initial-state changes of the near atoms' lines, with no hole, eV": {"Al306 2p": -0.52, "Ga310 2p": -0.66, "Ga314 2p": -0.65, "N2 1s": -0.46, "N10 1s": -0.47, "N6 1s": -0.47, "N298 1s": -0.72, "N294 1s": -0.71, "N290 1s": -0.71, "Ga22 2p": -0.32, "Ga26 2p": -0.31, "Ga18 2p": -0.31, "Ga278 2p": -0.42, "Ga282 2p": -0.42, "Ga317 2p": -0.42, "Al274 2p": -0.42}}], "agreement_of_the_functionals_on_the_changes": {"margin": 0.1, "all methods": {"on_each_atom's_sign": {"agree": 6, "disagree": 0}, "on_each_pair's_order": {"agree": 14, "disagree": 0, "too_close_to_tell": 1}}, "r²SCAN against HSE06": {"on_each_atom's_sign": {"agree": 6, "disagree": 0}, "on_each_pair's_order": {"agree": 15, "disagree": 0}, "mean_difference": -0.00333, "mean_absolute_difference_as_percent_of_the_mean_size": 3.0, "mean_absolute_difference_in_changes_between_atoms_as_percent_of_their_mean_size": 3.2}, "PBEsol against HSE06": {"on_each_atom's_sign": {"agree": 6, "disagree": 0}, "on_each_pair's_order": {"agree": 14, "disagree": 0, "too_close_to_tell": 1}, "mean_difference": -0.0333, "mean_absolute_difference_as_percent_of_the_mean_size": 9.7, "mean_absolute_difference_in_changes_between_atoms_as_percent_of_their_mean_size": 10.4}}, "median minutes for one hole on 32 CPUs, with each functional starting from the last one's orbitals": {"PBEsol": 10.6, "r²SCAN": 8.0, "HSE06": 119.3}, "run_times": ["single points of the ground state in VASP, in PBEsol, then r²SCAN, then HSE06, 3 runs (320 to 321 atoms): 8,458 to 10,191 s each on 32 vCPUs (AMD EPYC, Intel Xeon).", "single points with a core hole in VASP, in PBEsol, then r²SCAN, then HSE06, 14 runs (320 to 321 atoms): 5,582 to 9,204 s each on 32 vCPUs (AMD EPYC, Intel Xeon)."]}